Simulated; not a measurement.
{"formula": "C6H13InO3", "space_group": "P1", "property": "effective masses", "method": {"name": "r²SCAN+rVV10 without spin–orbit coupling or phonons, as the bare bands' conductivity masses, averaged over each edge's carriers at 300 K", "program": "The DFT code and BoltzTraP2 26.3.1"}, "notes": ["A carrier's mass is the harmonic mean over directions.", "The distance to the next band is the least at one k-point, among the states within 0.1 eV of the edge.", "A density-of-states mass gives the effective density of states at 300 K, and can lie under the conductivity mass where a band isn't parabolic.", "Coordinates of k are in the reciprocal axes of the conventional cell.", "The remaining notes are on the crystal's structure and ground state.", "In a crystal of molecules, the gap in r²SCAN+rVV10 was typically 35 to 45% narrower than by G₀W₀ in our tests."], "caution": "Some of these results are doubtful; see the notes after them.", "structure": {"cell": {"a": 6.816, "b": 8.038, "c": 8.279, "alpha": 76.13, "beta": 84.44, "gamma": 86.77}, "sites": [["In", "1a", -0.0057, 0.005, 0.0008], ["In", "1a", 0.2885, 0.7656, 0.7551], ["H", "1a", 0.0224, 0.1822, 0.3476], ["H", "1a", 0.0279, 0.6312, 0.5945], ["H", "1a", 0.0107, 0.6576, 0.3079], ["H", "1a", -0.0184, 0.5576, 0.8133], ["H", "1a", 0.0363, 0.4974, 0.1933], ["H", "1a", 0.163, -0.006, 0.4256], ["H", "1a", 0.1392, 0.3131, 0.0259], ["H", "1a", 0.1682, 0.2022, 0.6014], ["H", "1a", 0.1725, 0.4783, 0.3697], ["H", "1a", 0.1723, 0.4576, 0.7051], ["H", "1a", 0.2811, 0.1376, 0.1358], ["H", "1a", 0.3134, 0.2006, 0.9153], ["H", "1a", 0.3608, 0.7335, 0.2242], ["H", "1a", 0.5542, 0.9326, 0.5041], ["H", "1a", 0.5122, 0.0463, 0.664], ["H", "1a", 0.5091, 0.3884, 0.6203], ["H", "1a", 0.6204, 0.5523, 0.4568], ["H", "1a", 0.5938, 0.2477, 0.0756], ["H", "1a", 0.604, 0.9366, 0.0476], ["H", "1a", 0.673, 0.8625, 0.692], ["H", "1a", 0.6857, 0.5199, 0.6683], ["H", "1a", 0.6921, 0.2234, 0.2745], ["H", "1a", 0.7014, 0.87, 0.2458], ["H", "1a", 0.7483, 0.7429, 0.0971], ["H", "1a", 0.7839, 0.3815, 0.0949], ["H", "1a", 0.9018, 0.9915, 0.4571], ["C", "1a", 0.0298, 0.0692, 0.4505], ["C", "1a", 0.0404, 0.1183, 0.616], ["C", "1a", 0.0973, 0.5798, 0.7102], ["C", "1a", 0.1154, 0.568, 0.2625], ["C", "1a", 0.2047, 0.1869, 0.0234], ["C", "1a", 0.2806, 0.6679, 0.1487], ["C", "1a", 0.4339, 0.5464, 0.0886], ["C", "1a", 0.5371, 0.9189, 0.6391], ["C", "1a", 0.6425, 0.4596, 0.5733], ["C", "1a", 0.6551, 0.3122, 0.1596], ["C", "1a", 0.7299, 0.874, 0.1129], ["C", "1a", 0.8654, 0.2302, 0.6608], ["O", "1a", 0.0565, 0.9754, 0.7471], ["O", "1a", 0.2122, 0.7838, 0.0119], ["O", "1a", 0.4847, 0.5547, 0.9414], ["O", "1a", 0.5092, 0.4311, 0.2112], ["O", "1a", 0.7991, 0.3435, 0.5321], ["O", "1a", 0.7972, 0.219, 0.8047]], "relaxed_in": "r²SCAN+rVV10", "starting_structure": "a measured one from the Crystallography Open Database"}, "values": {"electron_mass_mₑ": 2.7, "electron_masses_by_direction_mₑ": {"at 10° from [110]": 1.9, "at 5° from the normal to the ab plane": 2.4, "at 5° from [1−10]": 5.6}, "electron_density_of_states_mass_mₑ": 2.4, "effective_density_of_conduction_states_at_300_K_per_cm3": 9.2e+19, "conduction_bottom_at": "Γ", "distance_to_the_next_conduction_band_eV": 0.14, "hole_mass_mₑ": 19, "hole_masses_by_direction_mₑ": {"at 7° from b": 11, "at 19° from [101]": 30, "at 14° from [10−1]": 36}, "hole_density_of_states_mass_mₑ": 13, "effective_density_of_valence_states_at_300_K_per_cm3": 1.2e+21, "valence_top_at": "zone-boundary point k = (0, 0.5, 0.5)", "distance_to_the_next_valence_band_eV": 0.35}, "ground_state": {"method": "r²SCAN+rVV10", "program": "dft", "energy_above_hull_meV_per_atom": 198, "magnetic_order": "none"}, "notes_on_the_results": {"notes": ["The remaining notes are on the crystal's structure and ground state.", "Its volume ends 7% smaller than in the measured structure from which it began. The calculation leaves out thermal and zero-point expansion."], "on_the_method": {"known_error": "We have no test on crystals of molecules or on bands as narrow as its holes', whose masses depend strongly on the functional, and whose real carriers often hop as small polarons."}}, "run_times": {"this_property": ["r²SCAN+rVV10 single point with band energies, 5 runs (46 atoms, 24 k-points): from 18 s (bands at 71 k-points) to 87 s (bands at 311 k-points) on 16 vCPUs, summing to 4.2 min.", "BoltzTraP2, band interpolation and Boltzmann transport (46 atoms, 4 bands, 403 irreducible k-points): 4 s on 4 vCPUs (AMD EPYC).", "Together these used 67 vCPU-minutes."]}}